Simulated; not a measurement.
{"reaction": "[Y(H₂O)₈]³⁺ + C₅H₇O₂⁻ ⇌ [Y(C₅H₇O₂)(H₂O)₆]²⁺ + 2 H₂O", "what": "Binding of C₅H₇O₂⁻, to give Y(III) with 1 × acetylacetonate, at a net charge of +2", "ligand": {"name": "acetylacetonate", "as_a_neutral_molecule": "C₅H₈O₂", "SMILES_without_its_movable_protons,_and_with_its_donors_numbered": "CC(=[O:1])[CH-:3]C(C)=[O:2]"}, "about": "An equilibrium in water at 25 °C and infinite dilution, of the sort that decides what wet etches, cleans and polishes dissolve and keep in solution. A complex here has one central atom, and is given in its lowest form found, with whatever number of bound waters that has. Ions and ligands are crossed to fill series, so many of these species would really precipitate, polymerise or react further, or form too slowly to be seen, and none of that is considered.", "series": ["Binding of C₅H₇O₂⁻, to give M(III) with 1 × acetylacetonate, at a net charge of +2", "Binding of L, with a charge of −1, to give Y(III) with 1 × L, at a net charge of +2", "Binding of C₅H₇O₂⁻, to give Y(III) with n × acetylacetonate, at a net charge of +3 − n"], "method": {"solvent": "There are two models of the water, both inside a continuum. The fuller one gives each solute 12 explicit outer waters, beyond any that are bound to its centre. The other has no outer waters. The continuum has no hydrogen bonds, and hydrates small or highly charged ions too weakly, so without outer waters a reaction that neutralises charge is often too favourable by many powers of ten.", "structures": "The learned potential OrbMol-v2, with a cheap continuum and corrections from DFT, searched the number of bound waters, the donors, the protons' places, the shape and the conformation. The lowest forms were then relaxed in B3LYP-D4 by PySCF, in C-PCM water with SMD's radii, with def2-SVP on H to F, def2-TZVP on heavier atoms (less the main groups' f functions), and diffuse functions on N, chalcogens and halogens. They were ranked by their free energy in ωB97M-V, the main method, less 8 kJ/mol for each bound water, which is our estimate of its gain from outer waters. The lowest was given outer waters, as were any close second and any likely form with one or two more bound waters, which may last only among outer ones. The lowest of those was then taken, by that method and the potential's vibrations, or by DFT's own where those were in doubt. It's used in every method. The model with no outer waters uses the form from which that cluster was begun, which needn't be its own lowest. Except under its clusters, a species is described below as it is with no outer waters.", "outer_waters": "The learned potential searched about 250 arrangements of the outer waters on that form, and B3LYP-D4 relaxed the whole of the likeliest cluster in which the solute keeps its protons and ligands. Its vibrations are from one-sided differences of DFT's forces, less the potential's estimate of their anharmonic error. A solute X has the chemical potential of X(H₂O)₁₂, less that of (H₂O)₁₂ at a twelfth of the liquid's concentration. One minimum so stands for the liquid's many arrangements. Bound waters may come off as it relaxes, which leaves more than 12 outer ones, and those further ones are subtracted at water's own chemical potential. The solute's conformation isn't searched again among the waters, so it may keep an inner hydrogen bond that they would really open. A free ligand, or an ion with only water's ligands, usually has the mean of two or three independent searches. Any CCSD(T) value with outer waters is ωB97M-V's, plus what CCSD(T) changes in the reaction without them, in which each proton is for this counted as H₃O⁺ less H₂O. There is none if a species has another form among the waters.", "free_energies": "All methods share the terms for nuclear motion: a rigid rotor with B3LYP-D4's unscaled harmonic vibrations, from differences of its forces, with Grimme's free-rotor entropy for modes under about 100 cm⁻¹. Small imaginary wavenumbers, which waters' nearly free turns often give, count as real. The terms include the spin's multiplicity and the symmetry number, which for a complex and its clusters is that of its donors on the nearest ideal polyhedron, halved if it's chiral and its ligand isn't. A linear complex has the whole molecule's, if that is larger. Other forms, conformers and orbital degeneracy aren't counted. Solutes are at 1 mol/L, and water is the pure liquid.", "energies": "Final energies are single points by PySCF, in the def2-TZVPD basis with density fitting, in SMD's continuum of water at 25 °C, with SMD18's radii for Br and I and at least 2 Å for each metal. Elements past Kr have def2's scalar-relativistic core potentials, and there is no other relativity, no spin–orbit coupling and no counterpoise correction. The second continuum is C-PCM, with 1.2 times the van der Waals radii (1.32 Å for H, and at least 2.4 Å for metals) and no surface tensions. The values in a vacuum are on the same structures. There most ions with two or more negative charges don't bind their last electrons, which only the basis holds in.", "water": "With outer waters, a water molecule's chemical potential is the step from (H₂O)₁₂ to (H₂O)₁₃, by the means of about 16 searches of each. Without them, it's that of one molecule in the continuum, at 55.34 mol/L.", "properties": "Charges, spins and Wiberg's bond orders are of ωB97M-V's orbitals in SMD, in intrinsic atomic orbitals that are built on the free atoms' Hartree–Fock orbitals. The frontier levels are that calculation's too, where the lowest empty one is often a diffuse state, and the dipole is about the centre of mass.", "tests": "Of 464 species that were searched again with twice the starts, 13 came out over 14 kJ/mol lower with outer waters, which is 2.5 powers of ten in a constant, and 13 as much higher. The largest fall was 25 kJ/mol. Of 925 searches of outer waters on ions that had several, 1 ended over 25 kJ/mol above their middle one, or the lower of two. Such a stray is left out, but wouldn't be noticed in a complex with a ligand, which nearly always has only one. In 189 reactions with no outer waters, ωB97M-V/def2-QZVPPD was 2.9 kJ/mol from the main method on average (4.2% of their free energies' mean size). In 189 reactions with no outer waters, ωB97M-V by Psi4 was 0.9 kJ/mol from the main method on average (1.3% of their free energies' mean size).", "runs": "The runs below include those on rival forms, whose warnings needn't apply to the forms that are used."}, "results": [{"model": "with 12 outer waters", "equation": "[Y(H₂O)₈]³⁺ + C₅H₇O₂⁻ ⇌ [Y(C₅H₇O₂)(H₂O)₆]²⁺ + 2 H₂O", "known_error": "Against 553 binding constants that were measured, or follow from measured constants, ωB97M-V's values with 12 outer waters were 2.5 powers of ten off on average (50% of their mean size), with a mean error of +1.8. The other methods' average misses were: PBE0-D3(BJ) 3.3, r²SCAN-D4 2.9, CCSD(T) 2.5 (on 131). Between like-charged cases that differ only in the ion or the ligand, the 2741 changes were off by 67% of their measured mean size, and 92% of the 1754 of a power of ten or more had the right sign. Within one oxidation state, the 2708 changes were off by 67% of their measured mean size, and 92% of the 1736 of a power of ten or more had the right sign. The check of ωB97M-V, whose marks were 2 powers of ten, 50% and 85%, was missed. For the 172 with a ligand that we class, like this one, as binding by two donors, the mean error was +2.3, with a standard deviation of 1.8. For the 51 with this case's charges, the mean error was +0.3, with a standard deviation of 2.1. For the 5 with this ion, the mean error was +0.7, with a standard deviation of 1.1. For the 27 with this ligand, the mean error was +2.8, with a standard deviation of 1.5.", "scatter": "Independent searches of one solute's outer waters scatter by about 6 kJ/mol, which here is a standard deviation of about 1.4 in the value.", "log₁₀ K of binding": {"ωB97M-V": 8.0, "PBE0-D3(BJ)": 9.3, "r²SCAN-D4": 8.4}, "agreement": "The 3 methods agree in sign, and span 1.3, or 16% of ωB97M-V's value. They share the structures and the model of the water, whose errors aren't in that spread."}, {"model": "with no outer waters", "equation": "[Y(H₂O)₈]³⁺ + C₅H₇O₂⁻ ⇌ [Y(C₅H₇O₂)(H₂O)₆]²⁺ + 2 H₂O", "known_error": "Against 553 binding constants that were measured, or follow from measured constants, ωB97M-V's values with no outer waters were 9.3 powers of ten off on average (185% of their mean size), with a mean error of +9.3. The other methods' average misses were: PBE0-D3(BJ) 10.0, r²SCAN-D4 10.1, LC-ωPBE-D3(BJ) 10.4, CCSD(T) 9.1 (on 188). Between like-charged cases that differ only in the ion or the ligand, the 2741 changes were off by 121% of their measured mean size, and 93% of the 1754 of a power of ten or more had the right sign. Within one oxidation state, the 2708 changes were off by 120% of their measured mean size, and 93% of the 1736 of a power of ten or more had the right sign. The check of ωB97M-V, whose marks were 2 powers of ten, 50% and 85%, was missed. For the 172 with a ligand that we class, like this one, as binding by two donors, the mean error was +9.8, with a standard deviation of 4.6. For the 51 with this case's charges, the mean error was +10.5, with a standard deviation of 5.4. For the 5 with this ion, the mean error was +8.9, with a standard deviation of 4.3. For the 27 with this ligand, the mean error was +10.1, with a standard deviation of 3.0.", "log₁₀ K of binding": {"ωB97M-V": 15.2, "PBE0-D3(BJ)": 15.2, "r²SCAN-D4": 14.9, "LC-ωPBE-D3(BJ)": 15.5}, "agreement": "The 4 methods agree in sign, and span 0.6, or 4% of ωB97M-V's value. They share the structures and the model of the water, whose errors aren't in that spread.", "in_another_continuum": {"ωB97M-V in C-PCM": 23.1}}], "free_energy's_parts_kJ_per_mol": {"ωB97M-V energy in a vacuum": -1282.8, "ωB97M-V SMD solvation": 1199.8, "B3LYP-D4 nuclear motion, with spin and symmetry": -3.7, "total with no outer waters": -86.6, "ωB97M-V change to the model with outer waters": 41.1, "total with 12 outer waters": -45.5}, "species": [{"species": "[Y(H₂O)₈]³⁺", "spin": "singlet", "coordination_number": 8, "shape": "square antiprismatic", "bonds_to_the_centre": [{"donor": "H₂O", "B3LYP-D4_lengths_Å": [2.389, 2.391, 2.397, 2.399, 2.399, 2.401, 2.405, 2.406], "ωB97M-V_bond_orders": [0.32, 0.32, 0.32, 0.32, 0.32, 0.32, 0.31, 0.31]}], "ωB97M-V_charges_e": {"Y": 1.52, "H₂O, on average": 0.18}, "most_positive_proton": {"on": "O", "ωB97M-V_charge_e": 0.436, "B3LYP-D4_bond_length_Å": 0.971}, "ωB97M-V_levels_eV": {"highest filled": -12.444, "lowest empty": 0.208}, "ωB97M-V_dipole_D": 4.04, "ωB97M-V_SMD_solvation_energy_kJ_per_mol": -1834.4, "B3LYP-D4_zero_point_energy_kJ_per_mol": 503.0, "symmetry_number": 8, "searched": {"relaxations by the learned potential": 264, "constitutions ranked by DFT": 12, "forms that DFT began to relax": 6}, "other_forms": [{"form": "[Y(H₂O)₉]³⁺", "spin": "singlet", "shape": "tricapped trigonal prismatic", "donors": {"H₂O": 9}, "free_energy_above_it_with_no_outer_waters_kJ_per_mol": {"ωB97M-V": 13.3, "PBE0-D3(BJ)": 19.5, "r²SCAN-D4": 11.7, "LC-ωPBE-D3(BJ)": 20.9}}], "forms_compared_with_outer_waters": {"about": "Each is from its own search, and as DFT left it. Their free energies are by ωB97M-V and the learned potential's vibrations, and are unsure by about 10 kJ/mol. ", "forms": [{"form": "[Y(H₂O)₈]³⁺", "spin": "singlet", "shape": "square antiprismatic", "donors": {"H₂O": 8}, "free_energy_kJ_per_mol": 0}, {"form": "[Y(H₂O)₉]³⁺", "spin": "singlet", "shape": "tricapped trigonal prismatic", "donors": {"H₂O": 9}, "free_energy_kJ_per_mol": 8}]}, "its_clusters_with_outer_waters": [{"hydrogen_bonds_given_to_the_outer_waters": 13, "hydrogen_bonds_taken_from_them": 3, "ωB97M-V_charge_on_them_e": 0.74, "B3LYP-D4_bonds_to_the_centre_Å": {"H₂O": [2.378, 2.38, 2.394, 2.396, 2.405, 2.412, 2.413, 2.464]}, "ωB97M-V_chemical_potential_less_that_with_no_outer_waters_kJ_per_mol": -17.4}, {"hydrogen_bonds_given_to_the_outer_waters": 15, "hydrogen_bonds_taken_from_them": 4, "ωB97M-V_charge_on_them_e": 0.79, "B3LYP-D4_bonds_to_the_centre_Å": {"H₂O": [2.383, 2.395, 2.408, 2.412, 2.413, 2.431, 2.438, 2.44]}, "ωB97M-V_chemical_potential_less_that_with_no_outer_waters_kJ_per_mol": -18.0}]}, {"species": "C₅H₇O₂⁻", "spin": "singlet", "ωB97M-V_most_negative_donor's_charge_e": -0.73, "ωB97M-V_levels_eV": {"highest filled": -7.917, "lowest empty": 1.159}, "ωB97M-V_dipole_D": 3.38, "ωB97M-V_SMD_solvation_energy_kJ_per_mol": -252.1, "B3LYP-D4_zero_point_energy_kJ_per_mol": 285.4, "symmetry_number": 1, "searched": {"relaxations by the learned potential": 176, "constitutions ranked by DFT": 1, "forms that DFT began to relax": 3}, "its_clusters_with_outer_waters": [{"hydrogen_bonds_given_to_the_outer_waters": 0, "hydrogen_bonds_taken_from_them": 6, "ωB97M-V_charge_on_them_e": -0.41, "ωB97M-V_chemical_potential_less_that_with_no_outer_waters_kJ_per_mol": -14.3}, {"hydrogen_bonds_given_to_the_outer_waters": 0, "hydrogen_bonds_taken_from_them": 5, "ωB97M-V_charge_on_them_e": -0.37, "ωB97M-V_chemical_potential_less_that_with_no_outer_waters_kJ_per_mol": -11.1}, {"hydrogen_bonds_given_to_the_outer_waters": 0, "hydrogen_bonds_taken_from_them": 5, "ωB97M-V_charge_on_them_e": -0.37, "ωB97M-V_chemical_potential_less_that_with_no_outer_waters_kJ_per_mol": -7.1}]}, {"species": "[Y(C₅H₇O₂)(H₂O)₆]²⁺", "spin": "singlet", "coordination_number": 8, "shape": "dodecahedral", "bonds_to_the_centre": [{"donor": "carbonyl O of C₅H₇O₂", "B3LYP-D4_lengths_Å": [2.262, 2.291], "ωB97M-V_bond_orders": [0.44, 0.41]}, {"donor": "H₂O", "B3LYP-D4_lengths_Å": [2.413, 2.414, 2.432, 2.432, 2.446, 2.451], "ωB97M-V_bond_orders": [0.31, 0.31, 0.3, 0.3, 0.28, 0.28]}], "ωB97M-V_charges_e": {"Y": 1.44, "C₅H₇O₂": -0.46, "H₂O, on average": 0.17}, "most_positive_proton": {"on": "O", "ωB97M-V_charge_e": 0.434, "B3LYP-D4_bond_length_Å": 0.97}, "ωB97M-V_levels_eV": {"highest filled": -8.902, "lowest empty": 0.358}, "ωB97M-V_dipole_D": 10.38, "ωB97M-V_SMD_solvation_energy_kJ_per_mol": -825.0, "B3LYP-D4_zero_point_energy_kJ_per_mol": 669.5, "symmetry_number": 1, "searched": {"relaxations by the learned potential": 220, "constitutions ranked by DFT": 25, "forms that DFT began to relax": 9}, "other_forms": [{"form": "[Y(C₅H₇O₂)(H₂O)₇]²⁺", "spin": "singlet", "shape": "tricapped trigonal prismatic", "donors": {"carbonyl O of C₅H₇O₂": 2, "H₂O": 7}, "free_energy_above_it_with_no_outer_waters_kJ_per_mol": {"ωB97M-V": 12.3, "PBE0-D3(BJ)": 18.2, "r²SCAN-D4": 11.5, "LC-ωPBE-D3(BJ)": 19.4}}], "B3LYP-D4_harmonic_wavenumbers_cm⁻¹": "23i 31 42 54 70 76 86 90 98 104 107 117 126 129 131 141 147 150 162 164 166 173 180 199 211 233 239 240 269 283 288 289 302 309 315 330 346 361 410 416 451 454 459 464 485 496 544 573 662 676 811 956 958 1025 1025 1036 1040 1212 1292 1354 1358 1380 1422 1422 1432 1443 1554 1562 1567 1570 1571 1575 1578 1601 3032 3032 3106 3106 3154 3154 3219 3745 3753 3754 3755 3757 3760 3827 3832 3833 3833 3833 3837", "B3LYP-D4_atoms_Å": "Y 0.000 0.000 0.000; C 3.526 -1.260 -2.738; C 2.882 -0.681 -1.506; O 1.609 -0.765 -1.441; C 3.688 -0.097 -0.509; C 3.203 0.436 0.698; C 4.167 0.998 1.708; O 1.964 0.476 1.017; H 4.618 -1.147 -2.736; H 3.270 -2.330 -2.811; H 3.108 -0.767 -3.631; H 4.765 -0.081 -0.673; H 3.912 2.053 1.903; H 5.212 0.930 1.378; H 4.049 0.457 2.662; O -0.513 -0.716 2.267; O 0.300 1.932 -1.414; O -2.418 0.203 0.165; O -0.152 -2.406 0.139; O -0.429 1.990 1.365; O -1.037 -0.559 -2.144; H 0.008 -1.446 2.636; H -0.468 -0.003 2.924; H 0.734 1.774 -2.267; H 0.756 2.695 -1.024; H -2.789 0.561 0.987; H -2.909 0.631 -0.554; H 0.030 -2.896 -0.678; H -0.951 -2.806 0.517; H 0.368 2.474 1.635; H -1.032 2.659 1.004; H -1.802 -1.155 -2.141; H -0.371 -0.987 -2.707", "forms_compared_with_outer_waters": {"about": "Each is from its own search, and as DFT left it. Their free energies are by ωB97M-V and the learned potential's vibrations, and are unsure by about 10 kJ/mol. ", "forms": [{"form": "[Y(C₅H₇O₂)(H₂O)₆]²⁺", "spin": "singlet", "shape": "dodecahedral", "donors": {"carbonyl O of C₅H₇O₂": 2, "H₂O": 6}, "free_energy_kJ_per_mol": 0}, {"form": "[Y(C₅H₇O₂)(H₂O)₇]²⁺", "spin": "singlet", "shape": "capped square antiprismatic", "donors": {"carbonyl O of C₅H₇O₂": 2, "H₂O": 7}, "free_energy_kJ_per_mol": 10}]}, "its_clusters_with_outer_waters": [{"hydrogen_bonds_given_to_the_outer_waters": 11, "hydrogen_bonds_taken_from_them": 5, "ωB97M-V_charge_on_them_e": 0.43, "B3LYP-D4_bonds_to_the_centre_Å": {"carbonyl O of C₅H₇O₂": [2.327, 2.365], "H₂O": [2.341, 2.377, 2.399, 2.465, 2.486, 2.49]}, "ωB97M-V_chemical_potential_less_that_with_no_outer_waters_kJ_per_mol": -5.5}], "the_first_cluster's_B3LYP-D4_atoms_Å": "Y 0.000 0.000 0.000; C 3.839 -1.997 -1.778; C 3.064 -1.087 -0.863; O 1.863 -0.809 -1.213; C 3.679 -0.580 0.295; C 3.110 0.392 1.136; C 3.920 0.961 2.269; O 1.924 0.858 0.989; H 4.841 -2.223 -1.393; H 3.277 -2.934 -1.921; H 3.930 -1.521 -2.768; H 4.699 -0.897 0.506; H 4.059 2.042 2.108; H 4.902 0.482 2.365; H 3.357 0.846 3.210; O -0.256 -0.604 2.308; O 0.085 1.635 -1.674; O -2.420 -0.219 0.415; O 0.213 -2.467 0.264; O -0.741 2.017 1.017; O -1.147 -1.003 -1.964; H 0.421 -1.225 2.658; H -0.430 0.075 3.001; H 0.163 1.487 -2.649; H 0.354 2.569 -1.485; H -2.716 0.144 1.282; H -3.001 0.231 -0.248; H 0.681 -2.813 -0.513; H -0.703 -2.839 0.206; H -0.074 2.720 1.153; H -1.598 2.455 0.808; H -1.640 -1.795 -1.677; H -0.491 -1.312 -2.640; O 0.085 1.134 -4.359; H -0.889 1.033 -4.336; H 0.422 0.214 -4.296; O -2.408 -2.882 -0.185; H -3.092 -3.509 0.090; H -2.650 -2.005 0.192; O -3.241 3.011 0.581; H -3.468 3.941 0.439; H -3.588 2.508 -0.194; O -3.340 1.201 2.641; H -3.468 1.971 2.040; H -4.206 1.018 3.034; O 0.550 3.577 4.103; H 0.002 4.348 4.315; H -0.069 2.807 4.122; O 0.916 -1.425 -3.626; H 1.426 -1.273 -2.786; H 1.223 -2.267 -3.994; O 0.794 4.189 -1.047; H 1.098 4.094 -0.115; H 1.563 4.519 -1.535; O 1.528 3.530 1.538; H 1.233 3.629 2.476; H 1.812 2.591 1.450; O -1.042 1.313 4.120; H -1.930 1.350 3.683; H -1.207 0.984 5.017; O -2.636 0.623 -3.607; H -2.161 -0.041 -3.050; H -3.159 0.105 -4.238; O -4.005 1.220 -1.316; H -3.617 1.099 -2.218; H -4.936 0.961 -1.386; O 1.617 -2.597 2.665; H 1.206 -2.791 1.795; H 1.359 -3.335 3.238"}], "run_times": ["a search by a learned potential (OrbMol-v2, with a cheap continuum), with single points by B3LYP-D4 in C-PCM water in PySCF, 3 runs (3 to 31 atoms): 18 to 387 s each on 8 vCPUs (AMD EPYC).", "relaxation of the likeliest forms by B3LYP-D4 in C-PCM water, in PySCF (28 atoms): 905 s on 8 vCPUs (AMD EPYC).", "a search by a learned potential (OrbMol-v2, with a cheap continuum), with single points and forces by B3LYP-D4 in C-PCM water in PySCF (31 atoms): 241 s on 8 vCPUs (Intel Xeon).", "relaxation of the likeliest forms by B3LYP-D4 in C-PCM water, in PySCF, 2 runs (3 to 14 atoms): 17 to 129 s each on 4 vCPUs (AMD EPYC).", "vibrations by B3LYP-D4 in C-PCM water, in PySCF, 2 runs (3 to 14 atoms): 5 to 218 s each on 4 vCPUs (AMD EPYC).", "def2-TZVPD single points in PySCF, in four functionals in SMD water, and in ωB97M-V also in C-PCM and a vacuum, 7 runs (3 to 28 atoms): 11 to 1,297 s each on 4 vCPUs (AMD EPYC, Intel Xeon).", "vibrations by B3LYP-D4 in C-PCM water, in PySCF, 3 runs (25 to 33 atoms): 688 to 1,984 s each on 16 vCPUs (AMD EPYC).", "a search of outer waters by a learned potential (OrbMol-v2, with a cheap continuum), 9 runs (50 to 72 atoms): 660 to 1,898 s each on 32 vCPUs (AMD EPYC, Intel Xeon).", "relaxation with outer waters by B3LYP-D4 in C-PCM water, in PySCF, 7 runs (50 to 64 atoms): 524 to 1,132 s each on 16 vCPUs (AMD EPYC).", "def2-TZVPD single points in PySCF, in three functionals in SMD water, 5 runs (61 to 69 atoms): 962 to 2,214 s each on 32 vCPUs (AMD EPYC, Intel Xeon).", "vibrations with outer waters by B3LYP-D4 in C-PCM water, in PySCF, 16 runs (50 to 69 atoms): 952 to 4,838 s each on 32 vCPUs (AMD EPYC, Intel Xeon).", "def2-TZVPD single points in PySCF, in three functionals in SMD water, 3 runs (50 atoms): 1,127 to 1,220 s each on 16 vCPUs (AMD EPYC).", "a search by a learned potential (OrbMol-v2, with a cheap continuum), with single points and forces by B3LYP-D4 in C-PCM water in PySCF (39 atoms): 1,293 s on 16 vCPUs (AMD EPYC).", "relaxation of the likeliest forms by B3LYP-D4 in C-PCM water, in PySCF, 2 runs (36 to 39 atoms): 444 to 1,718 s each on 16 vCPUs (AMD EPYC).", "def2-TZVPD single points in PySCF, in four functionals in SMD water, and in ωB97M-V also in C-PCM and a vacuum, 5 runs (30 to 36 atoms): 941 to 2,160 s each on 8 vCPUs (AMD EPYC, Intel Xeon).", "vibrations by B3LYP-D4 in C-PCM water, in PySCF, 2 runs (36 atoms): 1,532 to 1,618 s each on 32 vCPUs (AMD EPYC).", "relaxation with outer waters by B3LYP-D4 in C-PCM water, in PySCF, 2 runs (69 to 72 atoms): 995 to 1,403 s each on 32 vCPUs (AMD EPYC).", "def2-TZVPD single points in PySCF, in three functionals in SMD water (72 atoms): 1,478 s on 60 vCPUs (Intel Xeon)."]}